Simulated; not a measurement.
{"formula": "Li6TlIrO6", "space_group": "R-3m", "property": "band gap", "method": {"name": "HSE06, without phonons or spin–orbit coupling", "program": "dft", "known_error": "In our one test on a magnet of a 4d or 5d metal HSE06's gap was about 2 eV wider than the measured one, and in 44 magnetic insulators of 3d metals it missed by 0.7 eV on average."}, "notes": ["Whether the gap is direct is judged in the zone of the magnetic cell, which is twice as large as the crystal's primitive cell and folds its bands.", "Spin–orbit coupling, which is left out, may change this gap.", "The remaining notes are on the crystal's structure and ground state.", "The magnetic orders were compared without spin–orbit coupling, which is strong on Ir, and can change which is lowest.", "r²SCAN can choose the wrong magnetic order, or give one to a crystal that really has none."], "caution": "Some of these results are doubtful; see the notes after them.", "structure": {"cell": {"a": 8.204, "c": 7.175}, "sites": [["Li", "18f", 0.3403, 0, 0], ["Tl", "3b", 0, 0, 0.5], ["Ir", "3a", 0, 0, 0], ["O", "18h", 0.1167, 0.8833, 0.1556]], "relaxed_in": "r²SCAN", "starting_structure": "a calculated one, made by putting other elements into a structure from the Materials Project or the Crystallography Open Database and relaxing it with the learned potential PET-OMat"}, "values": {"band_gap_eV": 1.53, "gap_type": "indirect", "least_direct_gap_eV": 1.62, "band_gap_with_spin_orbit_eV": null}, "ground_state": {"method": "r²SCAN", "program": "dft", "energy_above_hull_meV_per_atom": 32, "band_gap_eV": 0.28, "band_gap_with_spin_orbit_eV": 0.32, "magnetic_order": "antiferromagnetic"}, "notes_on_the_results": {"notes": ["HSE06 can hold up moments and open a false gap in a compound of a 4d or 5d metal that is really a metal, as many ruthenates and molybdates are.", "HSE06 with spin–orbit coupling isn't set up here for magnets. The change that the coupling makes in r²SCAN would leave a gap of 1.56 eV, but what it does to this partly filled shell there needn't hold in HSE06.", "The remaining notes are on the crystal's structure and ground state.", "A distortion to a lower symmetry strains the crystal by up to 1.0% and shifts atoms by up to 0.03 Å, which is averaged out in the structure that is given."]}, "run_times": {"this_property": ["HSE06 single point with band energies (28 atoms, 30 k-points, bands at 11 k-points, spin-polarised): 60 s on 16 vCPUs (AMD EPYC)."]}}